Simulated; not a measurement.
{"series": "ZrCl4*, on the clean faces of conductors", "what_changes": "the face", "about": "These values are gathered from the members' own records, and the series may have further members that aren't given here. A pair of members is compared in the methods that have both. The methods disagree on it if two put it in opposite orders, each by more than any stated margin, and it's otherwise too close to tell if one is within that margin. Signs are counted likewise. A percentage is null where the mean size is within the margin. Agreement between methods doesn't show that they're right.", "quantities": [{"quantity": "the energy of ZrCl4(g) → ZrCl4*, in eV", "methods_and_checks": ["Plane-wave PAW DFT. rev-vdW-DF2 made the structures and vibrations, from starts that learned potentials proposed, and r²SCAN+rVV10, optB88-vdW and RPBE are single points on those structures. optB88-vdW is close kin to rev-vdW-DF2, so their agreement shows little, and RPBE has no dispersion, so it binds large fragments too weakly. A star marks what is adsorbed. Each fragment is alone in its cell on a clean face, where a film that grows is crowded and rough. Energies are electronic, with no zero-point energy unless they say so. Against 9 binding energies of H, O and small molecules on Ru, Rh and Ir, derived from measurements, the mean absolute error was 0.33 eV (29% of the mean size) in rev-vdW-DF2, 0.49 (43%) in r²SCAN+rVV10, 0.33 (29%) in optB88-vdW and 0.29 (25%) in RPBE. In rev-vdW-DF2, all of them were too strong. RPBE's error is mostly that of NH₃ and two alkanes, which it binds too weakly or not at all. In rev-vdW-DF2, 7 differences between them of over 0.2 eV (0.61 on average) were 25% off, and 100% had the right sign. So rev-vdW-DF2 missed our pass mark (0.2 eV and 25%, with differences under 50% off and 85% right in sign). Trends between faces are barely tested. No measured case had a halogen, a precursor or a large ligand, or was on Mo or a compound. In all 26 whole reactions that were checked against tabulated enthalpies (of metal halides, carbonyls and RuO₄), all four methods put the way from the gaseous precursor to the film too far uphill, by a mean 1.6 to 1.9 eV a molecule (47% to 57% of the mean size). Their spread doesn't show this error, and how it's shared among the steps is unknown."], "members": [{"member": "D0₂₃-ZrAl₃(110)", "rev-vdW-DF2": -2.44, "r²SCAN+rVV10": -2.6, "optB88-vdW": -2.44, "RPBE": -1.11}, {"member": "ZrSi₂(021)", "rev-vdW-DF2": -1.64, "r²SCAN+rVV10": -1.64, "optB88-vdW": -1.61, "RPBE": 0.02}], "agreement": {"margin": 0.05, "all methods but RPBE": {"on_each_member's_sign": {"agree": 2, "disagree": 0}, "on_each_pair's_order": {"agree": 1, "disagree": 0}}, "all methods": {"on_each_member's_sign": {"agree": 1, "disagree": 0, "too_close_to_tell": 1}, "on_each_pair's_order": {"agree": 1, "disagree": 0}}, "r²SCAN+rVV10 against rev-vdW-DF2": {"on_each_member's_sign": {"agree": 2, "disagree": 0}, "on_each_pair's_order": {"agree": 1, "disagree": 0}, "mean_difference": -0.08, "mean_absolute_difference_as_percent_of_the_mean_size": 3.9, "mean_absolute_difference_in_changes_between_members_as_percent_of_their_mean_size": 20.0}, "optB88-vdW against rev-vdW-DF2": {"on_each_member's_sign": {"agree": 2, "disagree": 0}, "on_each_pair's_order": {"agree": 1, "disagree": 0}, "mean_difference": 0.015, "mean_absolute_difference_as_percent_of_the_mean_size": 0.7, "mean_absolute_difference_in_changes_between_members_as_percent_of_their_mean_size": 3.7}, "RPBE against rev-vdW-DF2": {"on_each_member's_sign": {"agree": 1, "disagree": 0, "too_close_to_tell": 1}, "on_each_pair's_order": {"agree": 1, "disagree": 0}, "mean_difference": 1.49, "mean_absolute_difference_as_percent_of_the_mean_size": 73.3, "mean_absolute_difference_in_changes_between_members_as_percent_of_their_mean_size": 41.3}}}]}